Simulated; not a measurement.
{"series": "Ions by the loss of CO from Rh(allyl)(CO)ₙ, in the gas", "what_changes": "the number of CO ligands, n", "about": "These values are gathered from the members' own records, and the series may have further members that aren't given here. A pair of members is compared in the methods that have both. The methods disagree on it if two put it in opposite orders, each by more than any stated margin, and it's otherwise too close to tell if one is within that margin. Signs are counted likewise. A percentage is null where the mean size is within the margin. Agreement between methods doesn't show that they're right.", "quantities": [{"quantity": "the threshold at 0 K of dissociative ionisation, in eV", "methods_and_checks": ["A threshold is the least energy that an electron has to bring for the parts at rest, with no barrier or resonance calculated, and a negative one means that the step gives out energy. Single points in PySCF, in a triple-zeta basis with diffuse functions (quadruple zeta for CCSD(T)), on ωB97X-D3(BJ) structures, with a shared spin–orbit shift and, unless the value is vertical, zero-point energy. A member may never have been made. Each ion has the lowest form that any start reached. Other isomers weren't searched for, and may lie lower. The check that follows covers only the members that are marked as within it. On 16 measured thresholds of dissociative ionisation (of halomethanes, three hydrides and three carbonyls), ωB97M-V is off by a mean of 0.25 eV (2.1%), which passes the limit of 3% that was set beforehand, as do its trends."], "members": [{"member": "e⁻ + Rh(allyl)(CO) → Rh(allyl)⁺ + CO + 2 e⁻", "ωB97M-V": 8.64, "PBE0-D3(BJ)": 8.98, "r²SCAN-D4": 9.27, "B2GP-PLYP-D3(BJ)": 9.24, "CCSD(T)": 8.97}, {"member": "e⁻ + Rh(allyl)(CO)2 → Rh(allyl)(CO)⁺ + CO + 2 e⁻", "note": "ωB97M-V is 0.36 eV from CCSD(T) for this value, so the main value is unsure.", "ωB97M-V": 9.04, "PBE0-D3(BJ)": 9.4, "r²SCAN-D4": 9.7, "B2GP-PLYP-D3(BJ)": 9.7, "CCSD(T)": 9.4}, {"member": "e⁻ + Rh(allyl)(CO)3 → Rh(allyl)(CO)2⁺ + CO + 2 e⁻", "note": "ωB97M-V lies 0.37 eV outside the other functionals' range for this value, so the main value is unsure. In smaller compounds of transition metals where it did so, CCSD(T) usually lay towards the others.", "ωB97M-V": 8.0, "PBE0-D3(BJ)": 8.37, "r²SCAN-D4": 8.69, "B2GP-PLYP-D3(BJ)": 8.76}], "agreement": {"margin": 0.05, "all methods": {"on_each_member's_sign": {"agree": 3, "disagree": 0}, "on_each_pair's_order": {"agree": 3, "disagree": 0}}, "PBE0-D3(BJ) against ωB97M-V": {"on_each_member's_sign": {"agree": 3, "disagree": 0}, "on_each_pair's_order": {"agree": 3, "disagree": 0}, "mean_difference": 0.357, "mean_absolute_difference_as_percent_of_the_mean_size": 4.2, "mean_absolute_difference_in_changes_between_members_as_percent_of_their_mean_size": 2.9}, "r²SCAN-D4 against ωB97M-V": {"on_each_member's_sign": {"agree": 3, "disagree": 0}, "on_each_pair's_order": {"agree": 3, "disagree": 0}, "mean_difference": 0.66, "mean_absolute_difference_as_percent_of_the_mean_size": 7.7, "mean_absolute_difference_in_changes_between_members_as_percent_of_their_mean_size": 5.8}, "B2GP-PLYP-D3(BJ) against ωB97M-V": {"on_each_member's_sign": {"agree": 3, "disagree": 0}, "on_each_pair's_order": {"agree": 3, "disagree": 0}, "mean_difference": 0.673, "mean_absolute_difference_as_percent_of_the_mean_size": 7.9, "mean_absolute_difference_in_changes_between_members_as_percent_of_their_mean_size": 15.4}, "CCSD(T) against ωB97M-V": {"on_each_member's_sign": {"agree": 2, "disagree": 0}, "on_each_pair's_order": {"agree": 1, "disagree": 0}, "mean_difference": 0.345, "mean_absolute_difference_as_percent_of_the_mean_size": 3.9, "mean_absolute_difference_in_changes_between_members_as_percent_of_their_mean_size": 7.5}}}, {"quantity": "the threshold at 0 K of dissociative attachment, with the electron on what remains, in eV", "methods_and_checks": ["A threshold is the least energy that an electron has to bring for the parts at rest, with no barrier or resonance calculated, and a negative one means that the step gives out energy. Single points in PySCF, in a triple-zeta basis with diffuse functions (quadruple zeta for CCSD(T)), on ωB97X-D3(BJ) structures, with a shared spin–orbit shift and, unless the value is vertical, zero-point energy. A member may never have been made. Each ion has the lowest form that any start reached. Other isomers weren't searched for, and may lie lower. Thresholds of attachment aren't checked against measurements."], "members": [{"member": "e⁻ + Rh(allyl)(CO) → Rh(allyl)⁻ + CO", "ωB97M-V": 1.71, "PBE0-D3(BJ)": 1.84, "r²SCAN-D4": 1.98, "B2GP-PLYP-D3(BJ)": 1.89, "CCSD(T)": 1.61}, {"member": "e⁻ + Rh(allyl)(CO)2 → Rh(allyl)(CO)⁻ + CO", "ωB97M-V": 1.0, "PBE0-D3(BJ)": 1.13, "r²SCAN-D4": 1.14, "B2GP-PLYP-D3(BJ)": 1.09, "CCSD(T)": 0.96}, {"member": "e⁻ + Rh(allyl)(CO)3 → Rh(allyl)(CO)2⁻ + CO", "ωB97M-V": 0.03, "PBE0-D3(BJ)": 0.05, "r²SCAN-D4": 0.02, "B2GP-PLYP-D3(BJ)": 0.16}], "agreement": {"margin": 0.05, "all methods": {"on_each_member's_sign": {"agree": 2, "disagree": 0, "too_close_to_tell": 1}, "on_each_pair's_order": {"agree": 3, "disagree": 0}}, "PBE0-D3(BJ) against ωB97M-V": {"on_each_member's_sign": {"agree": 2, "disagree": 0, "too_close_to_tell": 1}, "on_each_pair's_order": {"agree": 3, "disagree": 0}, "mean_difference": 0.0933, "mean_absolute_difference_as_percent_of_the_mean_size": 10.2, "mean_absolute_difference_in_changes_between_members_as_percent_of_their_mean_size": 6.5}, "r²SCAN-D4 against ωB97M-V": {"on_each_member's_sign": {"agree": 2, "disagree": 0, "too_close_to_tell": 1}, "on_each_pair's_order": {"agree": 3, "disagree": 0}, "mean_difference": 0.133, "mean_absolute_difference_as_percent_of_the_mean_size": 15.3, "mean_absolute_difference_in_changes_between_members_as_percent_of_their_mean_size": 16.7}, "B2GP-PLYP-D3(BJ) against ωB97M-V": {"on_each_member's_sign": {"agree": 2, "disagree": 0, "too_close_to_tell": 1}, "on_each_pair's_order": {"agree": 3, "disagree": 0}, "mean_difference": 0.133, "mean_absolute_difference_as_percent_of_the_mean_size": 14.6, "mean_absolute_difference_in_changes_between_members_as_percent_of_their_mean_size": 5.4}, "CCSD(T) against ωB97M-V": {"on_each_member's_sign": {"agree": 2, "disagree": 0}, "on_each_pair's_order": {"agree": 1, "disagree": 0}, "mean_difference": -0.07, "mean_absolute_difference_as_percent_of_the_mean_size": 5.2, "mean_absolute_difference_in_changes_between_members_as_percent_of_their_mean_size": 8.5}}}]}